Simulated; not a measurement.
{"formula": "Li2In2SiSe6", "space_group": "Cc", "property": "point defect", "of": {"defect": "F on Se's site", "site": ["Se", "4a", 0.4635, 0.2485, 0.3021]}, "method": {"name": "HSE06 supercell at one k-point, with the atoms held where r²SCAN+rVV10 left them after a search in PBEsol, and corrected for its size", "program": "VASP 6.6.1, with our DFT code for the band gap and the permittivities, and pydefect 0.10.1 for the correction"}, "notes": ["Only the nearest neighbours are listed, so longer bonds may be left out.", "The remaining notes are on the crystal's structure and ground state.", "The gap in r²SCAN+rVV10 is typically 20 to 30% too narrow, by our tests."], "caution": "Some of these results are doubtful; see the notes after them.", "values": {"host_band_gap_eV": 2.46, "stable_charges": null, "transition_levels": [{"charges": "+1/-1", "above_valence_band_eV": null, "below_conduction_band_eV": null}]}, "structure": {"cell": {"a": 12.67, "b": 7.368, "c": 12.614, "beta": 109.92}, "sites": [["Li", "4a", 0, 0.1016, 0], ["Li", "4a", 0.2102, 0.3007, 0.6654], ["In", "4a", 0.0222, 0.4035, 0.3127], ["In", "4a", 0.3441, 0.0674, 0.0095], ["Si", "4a", 0.2749, 0.2328, 0.2516], ["Se", "4a", 0.0178, 0.2544, 0.4978], ["Se", "4a", 0.1979, 0.2638, 0.0627], ["Se", "4a", 0.2044, 0.0191, 0.8029], ["Se", "4a", 0.2305, 0.4795, 0.335], ["Se", "4a", 0.3959, 0.2364, 0.6222], ["Se", "4a", 0.4635, 0.2485, 0.3021]], "relaxed_in": "r²SCAN+rVV10", "starting_structure": "a measured one from the Crystallography Open Database"}, "ground_state": {"method": "r²SCAN+rVV10", "program": "our DFT code", "energy_above_hull_meV_per_atom": 0, "magnetic_order": "none"}, "notes_on_the_results": {"notes": ["Charges from +1 to −1 were calculated, in a supercell of 66 atoms whose images lie 12.6 Å apart. There, at one mean-value k-point, away from Γ, VASP relaxed 13 defect structures with PBEsol, and then, with r²SCAN+rVV10, the best at each charge that the defect held. A relaxation stops, often at its first step in the second functional, once it is predicted to gain under 4 meV more in the first or 8 meV in the second, and that gain is counted. One that runs out of steps may have up to 50 meV left. The size correction (after Kumagai and Oba) uses a static permittivity of 8.8 to 10.7 by axis. Of three sites it is on the one that is lowest at a charge of +1, by 0.06 and 1.01 eV in PBEsol. Its other charges were started only there, and on another site its levels may differ. Of the six sites that Se has, only three were calculated.", "VASP then ran HSE06 on four of the defect's structures and on the perfect cell, with the atoms held. Those are the states that were stable in r²SCAN or might become so, and the hybrid hasn't tested any other charge. The valence-band top is the perfect cell's highest level, moved by r²SCAN's step from its k-point to the true top, and the gap of 2.5 eV is HSE06's by our DFT code.", "As the Fermi level rises through the gap, the defect's charge seems to go from +1 to −1. (+1/−1) isn't settled: at a charge of 0, the study in r²SCAN, with self-interaction taken out, traps its electron, and the hybrid binds it less than that study does, and by under 0.6 eV if at all, on a structure from that study. Whatever that state's energy, the charges +1 and −1 cross 2.28 eV above the valence-band top and 0.18 eV below the conduction-band bottom, so the donor level is at least that deep. The charge of −1 may not be stable at all, since the state at a charge of 0 may lie lower.", "Counting from the valence-band top, the study from r²SCAN+rVV10's energies, in the same gap, has (+1/0) at 2.05 eV; (0/−1) at 2.20 eV. That study's energy at a charge of 0 isn't plain r²SCAN's, whose self-interaction tends to spread a carrier. The trapped electron's energy is taken from its orbital, as calculated in the same structure without that carrier. Not all of that study's levels are settled.", "At a charge of +1, it has 1 Si at 1.67 Å and 1 Li at 2.05 Å, where Se had 1 Si at 2.26 Å, 1 Li at 2.62 Å and 1 In at 2.64 Å (of which 1 In is now 3.89 Å away), and lies 0.7 Å off the site, and one In atom has moved 1.0 Å away from the defect's site. At a charge of −1, it has 1 Si at 1.75 Å and 1 Li at 1.87 Å, where Se had 1 Si at 2.26 Å, 1 Li at 2.62 Å and 1 In at 2.64 Å (of which 1 In is now 3.04 Å away), and lies 0.9 Å off the site.", "With self-interaction taken out, the study in r²SCAN traps an electron 0.41 eV from the conduction-band bottom, at a charge of 0. Methods can differ by half an eV or more on such a carrier, even on one structure.", "These further numbers aren't settled. A state at a charge of 0 isn't counted, since a carrier is bound less than in r²SCAN with its self-interaction taken out. If it is counted, then by HSE06's own states, at +1, 0 and −1, the metastable (+1/0) lies 0.09 eV below the conduction-band bottom.", "HSE06 often makes so wide a gap too narrow, by a few tenths of an eV or, in the widest, by over 2 eV, so levels may lie further from one edge or both than is given, and one just inside the true gap may be missed."], "on_the_method": {"known_error": "Twenty donors' levels were 0.13 eV from measured ones on average, but the eight deeper than 0.1 eV were 0.3 off and the worst 1.2."}}, "run_times": {"this_property": ["Our DFT code, r²SCAN single point (22 atoms, 24 k-points): 23 s on 4 vCPUs (AMD EPYC).", "Our DFT code, r²SCAN single point (22 atoms, 75 k-points): 15 s on 16 vCPUs (AMD EPYC).", "Our DFT code, r²SCAN single point with band energies (22 atoms, 24 k-points, bands at 54 k-points): 36 s on 16 vCPUs (Intel Xeon).", "Our DFT code, r²SCAN single point with band energies (22 atoms, 24 k-points, bands at 5 k-points): 22 s on 4 vCPUs (AMD EPYC).", "Our DFT code, HSE06 single point (22 atoms, 24 k-points): 2.8 min on 32 vCPUs (Intel Xeon).", "Our DFT code, r²SCAN single point with band energies (22 atoms, 32 k-points, bands at 4 k-points): 57 s on 4 vCPUs (Intel Xeon).", "Our DFT code, r²SCAN DFPT Γ-point phonons, permittivity and Born charges with their ground state (22 atoms, 30 k-points, further k-points of its own for the field's response): 7.0 min on 16 vCPUs (Intel Xeon).", "pydefect, finite-size charge corrections, 21 runs: 2 to 4 s each on 4 vCPUs (Intel Xeon), summing to 47 s.", "Its runs, timed or not, include those on the perfect crystal, and the semilocal search for the defect's structures."]}}